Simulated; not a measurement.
{"formula": "MgZr2Au2", "space_group": "P4/mbm", "property": "Mössbauer parameters", "of": {"nucleus": "197Au"}, "method": {"name": "r²SCAN", "program": "dft", "known_error": "Those of linear gold(I) were 11 to 38% too small, and those of square-planar gold(III) up to 1.9 mm/s off, most of all where the measured one is near zero."}, "notes": ["Spin–orbit coupling is left out, which can move the gradients at and beside Au. In our tests it moved some heavy elements' by next to nothing, and Bi's in Bi₂Se₃ by over half.", "The line was fitted to shifts from −1.47 to +2.45 mm/s, so one outside that range may be further off."], "values": {"sites": {"Au": {"isomer_shift_mm_per_s": null, "quadrupole_splitting_mm_per_s": 1.95, "Vzz_1e21_V_per_m2": 17.6, "asymmetry": 0.51, "Vzz_axis": "along c"}}}, "structure": {"cell": {"a": 7.565, "c": 3.589}, "sites": [["Mg", "2a", 0, 0, 0], ["Zr", "4h", 0.1699, 0.6699, 0.5], ["Au", "4g", 0.3684, 0.8684, 0]], "relaxed_in": "r²SCAN", "starting_structure": "a calculated one from the Alexandria database"}, "ground_state": {"method": "r²SCAN", "program": "dft", "energy_above_hull_meV_per_atom": 17, "magnetic_order": "none"}, "notes_on_the_results": {"notes": ["The parameters are for atoms at rest. Velocities are for the γ ray of 77.3 keV. The splitting has the sign of eQVzz, for the ground level's tabulated quadrupole moment Q of +547 mb (Stone, IAEA, INDC(NDS)-0833, 2021).", "At Au the isomer shift comes out as +6.60 mm/s.", "By Löwdin's projections in the DFT code, Au's d orbitals hold 9.51 electrons, and dxy + dx²−y² − (dxz + dyz)/2 − dz² is 0.00, with z along the axis of Vzz. These counts move charge from anions to cations, so they compare only between sites with like neighbours, and to about 0.03 electron. A positive imbalance makes Vzz more positive, but uneven p orbitals, which aren't counted, often outweigh it.", "The isomer shift is against a source in Pt, from the density at the nucleus by a straight line that is fitted to the measured shifts of 12 sites. It misses those by nearly a fifth of their range, so the shift isn't given as a value."]}, "run_times": {"this_property": ["r²SCAN single point with electric field gradients (10 atoms, 1,944 k-points): 2.5 min on 4 vCPUs (Intel Xeon).", "r²SCAN single point with electric field gradients on a coarser k-mesh as a check (10 atoms, 882 k-points): 83 s on 4 vCPUs (Intel Xeon).", "r²SCAN single point (10 atoms, 448 k-points): 26 s on 4 vCPUs (AMD EPYC).", "Together these used 17 vCPU-minutes."]}}